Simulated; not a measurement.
{"series": "recombinative desorption, as the face changes (reaction: Cl* + H* → HCl(g); crystal: Ge; cover of the other sites: H; site's atoms: Ge and Sn)", "what_changes": "the face", "about": "These values are gathered from the members' own records, and the series may have further members that aren't given here. A pair of members is compared in the methods that have both. The methods disagree on it if two put it in opposite orders, each by more than any stated margin, and it's otherwise too close to tell if one is within that margin. Signs are counted likewise. A percentage is null where the mean size is within the margin. Agreement between methods doesn't show that they're right.", "quantities": [{"quantity": "the barrier from the lowest earlier minimum on the surface to the saddle, in eV", "methods_and_checks": [{"for": ["(001)-2×1, at the two atoms of one dimer (Ge–Cl and Sn–H)", "(110), at two bonded surface atoms (Ge–Cl and Sn–H)"], "about": "Plane-wave PAW DFT on slabs in the DFT code, with no zero-point terms. A learned potential proposed the structures, r²SCAN+rVV10 converged them, and any other method is a single point on those. This sort of step missed our check against measurements. Against 6 measured barriers to the desorption of H₂ from Si, Ge and diamond, and of HCl and HBr from Ge, with zero-point terms added and the lowest of our mechanisms for each, r²SCAN+rVV10 was off by 0.33 eV on average (15% of their mean size), and too high in 4. On the same structures the error was 0.34 eV (15%) in HSE06-D3(BJ), 0.43 eV (19%) in rev-vdW-DF2, 0.49 eV (21%) in RPBE. Of 8 differences over 0.3 eV between those cases, r²SCAN+rVV10 had the right sign in 8, and was off by 0.63 eV (39%) on average. Most of the references rest on desorption peaks with an assumed prefactor, and are uncertain by about 15%. The largest misses, on diamond, are each for one mechanism. RPBE has no dispersion term, so can put a state that dispersion binds, as it does a large adsorbed molecule, far too high. The methods' agreement is therefore also counted without it. A value “on a cluster” is a hybrid's on the slab, corrected to the named method on a cluster that is cut from it, and so isn't independent of that hybrid's."}, {"for": ["(111), at two neighbouring top atoms (Ge–Cl and Sn–H)"], "about": "Plane-wave PAW DFT on slabs in the DFT code, with no zero-point terms. A learned potential proposed the structures, r²SCAN+rVV10 converged them, and any other method is a single point on those. This sort of step missed our check against measurements. Against 6 measured barriers to the desorption of H₂ from Si, Ge and diamond, and of HCl and HBr from Ge, with zero-point terms added and the lowest of our mechanisms for each, r²SCAN+rVV10 was off by 0.33 eV on average (15% of their mean size), and too high in 4. On the same structures the error was 0.34 eV (15%) in HSE06-D3(BJ), 0.43 eV (19%) in rev-vdW-DF2, 0.49 eV (21%) in RPBE. Of 8 differences over 0.3 eV between those cases, r²SCAN+rVV10 had the right sign in 8, and was off by 0.63 eV (39%) on average. Most of the references rest on desorption peaks with an assumed prefactor, and are uncertain by about 15%. The largest misses, on diamond, are each for one mechanism. RPBE has no dispersion term, so can put a state that dispersion binds, as it does a large adsorbed molecule, far too high. The methods' agreement is therefore also counted without it."}], "members": [{"member": "(001)-2×1, at the two atoms of one dimer (Ge–Cl and Sn–H)", "r²SCAN+rVV10": 1.54, "HSE06-D3(BJ)": 1.62, "rev-vdW-DF2": 1.28, "RPBE": 1.34, "ωB97M-V on a cluster": 1.87}, {"member": "(110), at two bonded surface atoms (Ge–Cl and Sn–H)", "r²SCAN+rVV10": 1.75, "CCSD(T) on a cluster": 2.0, "HSE06-D3(BJ)": 1.85, "rev-vdW-DF2": 1.51, "RPBE": 1.54, "ωB97M-V on a cluster": 2.09}, {"member": "(111), at two neighbouring top atoms (Ge–Cl and Sn–H)", "note": "The path rises with no saddle."}], "agreement": {"margin": 0.03, "all methods but RPBE and ωB97M-V on a cluster and CCSD(T) on a cluster": {"on_each_member's_sign": {"agree": 2, "disagree": 0}, "on_each_pair's_order": {"agree": 1, "disagree": 0}}, "all methods": {"on_each_member's_sign": {"agree": 2, "disagree": 0}, "on_each_pair's_order": {"agree": 1, "disagree": 0}}, "HSE06-D3(BJ) against r²SCAN+rVV10": {"on_each_member's_sign": {"agree": 2, "disagree": 0}, "on_each_pair's_order": {"agree": 1, "disagree": 0}, "mean_difference": 0.09, "mean_absolute_difference_as_percent_of_the_mean_size": 5.5, "mean_absolute_difference_in_changes_between_members_as_percent_of_their_mean_size": 9.5}, "rev-vdW-DF2 against r²SCAN+rVV10": {"on_each_member's_sign": {"agree": 2, "disagree": 0}, "on_each_pair's_order": {"agree": 1, "disagree": 0}, "mean_difference": -0.25, "mean_absolute_difference_as_percent_of_the_mean_size": 15.2, "mean_absolute_difference_in_changes_between_members_as_percent_of_their_mean_size": 9.5}, "RPBE against r²SCAN+rVV10": {"on_each_member's_sign": {"agree": 2, "disagree": 0}, "on_each_pair's_order": {"agree": 1, "disagree": 0}, "mean_difference": -0.205, "mean_absolute_difference_as_percent_of_the_mean_size": 12.5, "mean_absolute_difference_in_changes_between_members_as_percent_of_their_mean_size": 4.8}, "ωB97M-V on a cluster against r²SCAN+rVV10": {"on_each_member's_sign": {"agree": 2, "disagree": 0}, "on_each_pair's_order": {"agree": 1, "disagree": 0}, "mean_difference": 0.335, "mean_absolute_difference_as_percent_of_the_mean_size": 20.4, "mean_absolute_difference_in_changes_between_members_as_percent_of_their_mean_size": 4.8}}}, {"quantity": "the largest rise on the whole way from the reactants to the products, any desorption included, in eV", "methods_and_checks": [{"for": ["(001)-2×1, at the two atoms of one dimer (Ge–Cl and Sn–H)", "(110), at two bonded surface atoms (Ge–Cl and Sn–H)"], "about": "Plane-wave PAW DFT on slabs in the DFT code, with no zero-point terms. A learned potential proposed the structures, r²SCAN+rVV10 converged them, and any other method is a single point on those. This sort of step missed our check against measurements. Against 6 measured barriers to the desorption of H₂ from Si, Ge and diamond, and of HCl and HBr from Ge, with zero-point terms added and the lowest of our mechanisms for each, r²SCAN+rVV10 was off by 0.33 eV on average (15% of their mean size), and too high in 4. On the same structures the error was 0.34 eV (15%) in HSE06-D3(BJ), 0.43 eV (19%) in rev-vdW-DF2, 0.49 eV (21%) in RPBE. Of 8 differences over 0.3 eV between those cases, r²SCAN+rVV10 had the right sign in 8, and was off by 0.63 eV (39%) on average. Most of the references rest on desorption peaks with an assumed prefactor, and are uncertain by about 15%. The largest misses, on diamond, are each for one mechanism. RPBE has no dispersion term, so can put a state that dispersion binds, as it does a large adsorbed molecule, far too high. The methods' agreement is therefore also counted without it. A value “on a cluster” is a hybrid's on the slab, corrected to the named method on a cluster that is cut from it, and so isn't independent of that hybrid's."}, {"for": ["(111), at two neighbouring top atoms (Ge–Cl and Sn–H)"], "about": "Plane-wave PAW DFT on slabs in the DFT code, with no zero-point terms. A learned potential proposed the structures, r²SCAN+rVV10 converged them, and any other method is a single point on those. This sort of step missed our check against measurements. Against 6 measured barriers to the desorption of H₂ from Si, Ge and diamond, and of HCl and HBr from Ge, with zero-point terms added and the lowest of our mechanisms for each, r²SCAN+rVV10 was off by 0.33 eV on average (15% of their mean size), and too high in 4. On the same structures the error was 0.34 eV (15%) in HSE06-D3(BJ), 0.43 eV (19%) in rev-vdW-DF2, 0.49 eV (21%) in RPBE. Of 8 differences over 0.3 eV between those cases, r²SCAN+rVV10 had the right sign in 8, and was off by 0.63 eV (39%) on average. Most of the references rest on desorption peaks with an assumed prefactor, and are uncertain by about 15%. The largest misses, on diamond, are each for one mechanism. RPBE has no dispersion term, so can put a state that dispersion binds, as it does a large adsorbed molecule, far too high. The methods' agreement is therefore also counted without it."}], "members": [{"member": "(001)-2×1, at the two atoms of one dimer (Ge–Cl and Sn–H)", "r²SCAN+rVV10": 1.73, "HSE06-D3(BJ)": 1.71, "rev-vdW-DF2": 1.34, "RPBE": 1.34, "ωB97M-V on a cluster": 1.87}, {"member": "(110), at two bonded surface atoms (Ge–Cl and Sn–H)", "r²SCAN+rVV10": 1.75, "CCSD(T) on a cluster": 2.0, "HSE06-D3(BJ)": 1.85, "rev-vdW-DF2": 1.51, "RPBE": 1.54, "ωB97M-V on a cluster": 2.09}, {"member": "(111), at two neighbouring top atoms (Ge–Cl and Sn–H)", "note": "No saddle was found. Its own record lists a doubt. One of its states has partly filled levels, and so no true spin state.", "r²SCAN+rVV10": 1.97, "HSE06-D3(BJ)": 2.01, "rev-vdW-DF2": 1.53, "RPBE": 1.21}], "agreement": {"margin": 0.03, "all methods but RPBE and ωB97M-V on a cluster and CCSD(T) on a cluster": {"on_each_member's_sign": {"agree": 3, "disagree": 0}, "on_each_pair's_order": {"agree": 1, "disagree": 0, "too_close_to_tell": 2}}, "all methods": {"on_each_member's_sign": {"agree": 3, "disagree": 0}, "on_each_pair's_order": {"agree": 0, "disagree": 2, "too_close_to_tell": 1}}, "HSE06-D3(BJ) against r²SCAN+rVV10": {"on_each_member's_sign": {"agree": 3, "disagree": 0}, "on_each_pair's_order": {"agree": 2, "disagree": 0, "too_close_to_tell": 1}, "mean_difference": 0.04, "mean_absolute_difference_as_percent_of_the_mean_size": 2.9, "mean_absolute_difference_in_changes_between_members_as_percent_of_their_mean_size": 50.0}, "rev-vdW-DF2 against r²SCAN+rVV10": {"on_each_member's_sign": {"agree": 3, "disagree": 0}, "on_each_pair's_order": {"agree": 1, "disagree": 0, "too_close_to_tell": 2}, "mean_difference": -0.357, "mean_absolute_difference_as_percent_of_the_mean_size": 19.6, "mean_absolute_difference_in_changes_between_members_as_percent_of_their_mean_size": 83.3}, "RPBE against r²SCAN+rVV10": {"on_each_member's_sign": {"agree": 3, "disagree": 0}, "on_each_pair's_order": {"agree": 0, "disagree": 2, "too_close_to_tell": 1}, "mean_difference": -0.453, "mean_absolute_difference_as_percent_of_the_mean_size": 25.0, "mean_absolute_difference_in_changes_between_members_as_percent_of_their_mean_size": 229.2}, "ωB97M-V on a cluster against r²SCAN+rVV10": {"on_each_member's_sign": {"agree": 2, "disagree": 0}, "on_each_pair's_order": {"agree": 0, "disagree": 0, "too_close_to_tell": 1}, "mean_difference": 0.24, "mean_absolute_difference_as_percent_of_the_mean_size": 13.8, "mean_absolute_difference_in_changes_between_members_as_percent_of_their_mean_size": null}}}, {"quantity": "the reaction energy, in eV", "methods_and_checks": [{"for": ["(001)-2×1, at the two atoms of one dimer (Ge–Cl and Sn–H)", "(110), at two bonded surface atoms (Ge–Cl and Sn–H)"], "about": "Plane-wave PAW DFT on slabs in the DFT code, with no zero-point terms. A learned potential proposed the structures, r²SCAN+rVV10 converged them, and any other method is a single point on those. This sort of step missed our check against measurements. Against 6 measured barriers to the desorption of H₂ from Si, Ge and diamond, and of HCl and HBr from Ge, with zero-point terms added and the lowest of our mechanisms for each, r²SCAN+rVV10 was off by 0.33 eV on average (15% of their mean size), and too high in 4. On the same structures the error was 0.34 eV (15%) in HSE06-D3(BJ), 0.43 eV (19%) in rev-vdW-DF2, 0.49 eV (21%) in RPBE. Of 8 differences over 0.3 eV between those cases, r²SCAN+rVV10 had the right sign in 8, and was off by 0.63 eV (39%) on average. Most of the references rest on desorption peaks with an assumed prefactor, and are uncertain by about 15%. The largest misses, on diamond, are each for one mechanism. RPBE has no dispersion term, so can put a state that dispersion binds, as it does a large adsorbed molecule, far too high. The methods' agreement is therefore also counted without it. A value “on a cluster” is a hybrid's on the slab, corrected to the named method on a cluster that is cut from it, and so isn't independent of that hybrid's."}, {"for": ["(111), at two neighbouring top atoms (Ge–Cl and Sn–H)"], "about": "Plane-wave PAW DFT on slabs in the DFT code, with no zero-point terms. A learned potential proposed the structures, r²SCAN+rVV10 converged them, and any other method is a single point on those. This sort of step missed our check against measurements. Against 6 measured barriers to the desorption of H₂ from Si, Ge and diamond, and of HCl and HBr from Ge, with zero-point terms added and the lowest of our mechanisms for each, r²SCAN+rVV10 was off by 0.33 eV on average (15% of their mean size), and too high in 4. On the same structures the error was 0.34 eV (15%) in HSE06-D3(BJ), 0.43 eV (19%) in rev-vdW-DF2, 0.49 eV (21%) in RPBE. Of 8 differences over 0.3 eV between those cases, r²SCAN+rVV10 had the right sign in 8, and was off by 0.63 eV (39%) on average. Most of the references rest on desorption peaks with an assumed prefactor, and are uncertain by about 15%. The largest misses, on diamond, are each for one mechanism. RPBE has no dispersion term, so can put a state that dispersion binds, as it does a large adsorbed molecule, far too high. The methods' agreement is therefore also counted without it."}], "members": [{"member": "(001)-2×1, at the two atoms of one dimer (Ge–Cl and Sn–H)", "r²SCAN+rVV10": 1.73, "HSE06-D3(BJ)": 1.71, "rev-vdW-DF2": 1.34, "RPBE": 1.05, "ωB97M-V on a cluster": 1.81}, {"member": "(110), at two bonded surface atoms (Ge–Cl and Sn–H)", "r²SCAN+rVV10": 1.67, "CCSD(T) on a cluster": 1.65, "HSE06-D3(BJ)": 1.69, "rev-vdW-DF2": 1.26, "RPBE": 0.86, "ωB97M-V on a cluster": 1.81}, {"member": "(111), at two neighbouring top atoms (Ge–Cl and Sn–H)", "note": "Its own record lists a doubt. One of its states has partly filled levels, and so no true spin state.", "r²SCAN+rVV10": 1.97, "HSE06-D3(BJ)": 2.01, "rev-vdW-DF2": 1.53, "RPBE": 1.21}], "agreement": {"margin": 0.03, "all methods but RPBE and ωB97M-V on a cluster and CCSD(T) on a cluster": {"on_each_member's_sign": {"agree": 3, "disagree": 0}, "on_each_pair's_order": {"agree": 2, "disagree": 0, "too_close_to_tell": 1}}, "all methods": {"on_each_member's_sign": {"agree": 3, "disagree": 0}, "on_each_pair's_order": {"agree": 2, "disagree": 0, "too_close_to_tell": 1}}, "HSE06-D3(BJ) against r²SCAN+rVV10": {"on_each_member's_sign": {"agree": 3, "disagree": 0}, "on_each_pair's_order": {"agree": 2, "disagree": 0, "too_close_to_tell": 1}, "mean_difference": 0.0133, "mean_absolute_difference_as_percent_of_the_mean_size": 1.5, "mean_absolute_difference_in_changes_between_members_as_percent_of_their_mean_size": 20.0}, "rev-vdW-DF2 against r²SCAN+rVV10": {"on_each_member's_sign": {"agree": 3, "disagree": 0}, "on_each_pair's_order": {"agree": 3, "disagree": 0}, "mean_difference": -0.413, "mean_absolute_difference_as_percent_of_the_mean_size": 23.1, "mean_absolute_difference_in_changes_between_members_as_percent_of_their_mean_size": 16.7}, "RPBE against r²SCAN+rVV10": {"on_each_member's_sign": {"agree": 3, "disagree": 0}, "on_each_pair's_order": {"agree": 3, "disagree": 0}, "mean_difference": -0.75, "mean_absolute_difference_as_percent_of_the_mean_size": 41.9, "mean_absolute_difference_in_changes_between_members_as_percent_of_their_mean_size": 43.3}, "ωB97M-V on a cluster against r²SCAN+rVV10": {"on_each_member's_sign": {"agree": 2, "disagree": 0}, "on_each_pair's_order": {"agree": 0, "disagree": 0, "too_close_to_tell": 1}, "mean_difference": 0.11, "mean_absolute_difference_as_percent_of_the_mean_size": 6.5, "mean_absolute_difference_in_changes_between_members_as_percent_of_their_mean_size": 100.0}}}]}